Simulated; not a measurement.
{"formula": "Y3Cu3Al8", "space_group": "Immm", "property": "relaxed structure and formation energy", "method": {"name": "r²SCAN", "program": "dft", "known_error": "On alloys and other crystals with few anions or none in our tests, it missed measured formation enthalpies by 0.05 eV per atom and volumes by 1.5% on average. Its competing phases and elements may have used any of our builds. Put on one zero, their energies agreed within 0.13 meV per atom in nine of ten, but about one magnetic run in fifty ended in another state."}, "notes": ["A learned potential took the relaxation's first steps, and DFT finished it. No distortion of lower symmetry was looked for, except any that an order of spins or orbitals brings, so the crystal may be unstable against one.", "The hull is built from a list of measured and predicted phases of these elements, in the same method. Most of those were relaxed by a learned potential and then loosely by DFT, which in a few left the potential's cell as it was.", "In our tests the cohesive energies of 22 transition metals missed by 0.4 eV per atom on average, and a compound carries its elements' errors in proportion.", "The states at the Fermi level are averaged over about 0.1 eV.", "A label such as Y1 counts that element's sites, in the structure's order.", "The formation energy is relative to hcp Y (ferromagnetic in r²SCAN, unlike the real metal; the moments lower that metal by about 40 meV per Y atom), fcc Cu and fcc Al.", "Our list of phases has no other structure of this formula, so none was compared."], "values": {"formation_energy_eV_per_atom": -0.445, "energy_above_hull_meV_per_atom": 62, "cohesive_energy_eV_per_atom": 4.21, "band_gap_eV": 0.0, "states_at_fermi_level_per_eV_per_atom": 0.38, "unenhanced_sommerfeld_coefficient_mJ_per_K2_per_mol_of_atoms": 0.89, "density_g_per_cm3": 4.42, "volume_Å3_per_atom": 18.06, "magnetic_order": "none", "dimensions_of_bonding": 3, "is_polar": false, "nearest_neighbours_Å": {"Cu–Al": 2.46, "Y–Cu": 3.08, "Y–Al": 3.09}, "neighbours": {"Y1": "12 Al (4 at 3.17 and 8 at 3.18 Å), 4 Cu at 3.54 Å and 2 Y at 3.78 Å", "Y2": "4 Cu (2 at 3.08 and 2 at 3.13 Å), 12 Al (8 at 3.09 to 3.11 and 4 at 3.57 to 3.66 Å) and 1 Y at 3.78 Å", "Cu1": "4 Al at 2.52 Å, 4 Cu at 2.96 Å and 4 Y at 3.13 Å", "Cu2": "6 Al (2 at 2.46 and 4 at 2.57 Å), 2 Cu at 2.96 Å and 2 Y at 3.08 Å", "Al1": "3 Cu (1 at 2.52 and 2 at 2.57 Å), 4 Al (2 at 2.65, 1 at 2.78 and 1 at 2.88 Å) and 3 Y (2 at 3.09 and 1 at 3.17 Å)", "Al2": "1 Cu at 2.46 Å, 4 Al (2 at 2.65, 1 at 2.66 and 1 at 2.78 Å) and 5 Y (2 at 3.11, 2 at 3.18 and 1 at 3.57 Å)"}, "lowest_mixture_of_other_formulas": [{"formula": "Y3Cu2Al7", "space_group": "R-3m", "share_of_atoms": 0.771, "formation_energy_eV_per_atom": -0.539, "structure_is_from": "the Materials Project"}, {"formula": "YCu5Al7", "space_group": "Imm2", "share_of_atoms": 0.186, "formation_energy_eV_per_atom": -0.376, "structure_is_from": "the Materials Project"}, {"formula": "YCu2Al3", "space_group": "P6/mmm", "share_of_atoms": 0.043, "formation_energy_eV_per_atom": -0.483, "structure_is_by_analogy": true}], "energy_above_that_mixture_meV_per_atom": 62}, "structure": {"cell": {"a": 4.257, "b": 9.772, "c": 12.153}, "sites": [["Y", "2a", 0, 0, 0], ["Y", "4i", 0, 0, 0.311], ["Cu", "2d", 0.5, 0, 0.5], ["Cu", "4h", 0, 0.2106, 0.5], ["Al", "8l", 0, 0.2886, 0.1186], ["Al", "8l", 0, 0.3639, 0.3395]], "relaxed_in": "r²SCAN", "before_relaxation": {"source": "a calculated one from the Alexandria database", "space_group": "Immm", "cell": {"a": 4.293, "b": 9.788, "c": 12.196}, "sites": [["Y", "2a", 0, 0, 0], ["Y", "4i", 0, 0, 0.308], ["Cu", "2d", 0.5, 0, 0.5], ["Cu", "4h", 0, 0.2049, 0.5], ["Al", "8l", 0, 0.2885, 0.1206], ["Al", "8l", 0, 0.3642, 0.3409]]}}, "notes_on_the_results": {"notes": ["The relaxed crystal is itself among the listed phases, one from Alexandria.", "No lower state came from starting with parallel or opposed spins."]}, "run_times": {"relaxation_and_ground_state": ["The learned potential PET-MAD, first guess at the structure, which DFT may not use (14 atoms): 13 s on 4 vCPUs (Intel Xeon).", "r²SCAN single point, 9 runs (14 atoms): from 10 s (135 k-points, light settings) to 33 s (135 k-points, spin-polarised, light settings) on 4 vCPUs, summing to 2.6 min.", "r²SCAN single point, 5 runs: from 9 s (14 atoms, 375 k-points) to 22 s (28 atoms, 96 k-points, spin-polarised, light settings) on 16 vCPUs (AMD EPYC), summing to 87 s.", "r²SCAN relaxation (14 atoms, 160 k-points, 6 steps): 14 s on 16 vCPUs (AMD EPYC).", "r²SCAN single point with band energies (14 atoms, 192 k-points, bands at 166 k-points): 11 s on 16 vCPUs (AMD EPYC).", "Together these used 41 vCPU-minutes."]}}